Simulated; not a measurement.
{"formula": "Hf4Fe2In3Sn2", "space_group": "P2/m", "property": "orbital make-up of the electronic states", "method": {"name": "r²SCAN, with Löwdin's projections of the states", "program": "our DFT code", "known_error": "In our tests on 61 crystals, our DFT code and VASP agreed within 0.05 eV on a centre and 1 point on a share nine times in ten, but another choice of orbitals often changes a share by 10 to 60% of itself, and typically moves a centre by 0.1 eV, or by 0.3 for an early metal's d and 0.7 for a metal's p."}, "notes": ["Our DFT code projects the states on free atoms' orbitals, made orthogonal by Löwdin's method, and our own script averages over energy, so counts and shares are approximate.", "A shell's centre is the mean energy of the middle 80% of its filled states, over all its element's atoms, and its marks are the means around their 10% and 90% points. Its count includes its share of the bonds, so a formally empty shell has one too.", "Energies are from the Fermi level, and states are counted down to −12 eV, or −17 for Hf 5d, In 5s, In 5p, Sn 5s and Sn 5p. A shell may have gaps between its marks, so its centre is a mean and needn't be a level. Weight in a distant band can pull a mark far out, and the centre too.", "Densities of states are of both spins, and are converged to about 5%, except beside narrow peaks and in dips. Those at the Fermi level are averaged over about 0.1 eV, so beside a steep edge they take in its tail.", "The rest of the states lies in shells that aren't named, such as most elements' outer s, or in no orbital, as between the atoms. Most metals' empty p shells aren't projected on, so their neighbours' counts and shares take in part of that weight.", "These states are calculated without spin–orbit coupling, which would split Hf 5d, In 5p and Sn 5p.", "The remaining notes are on the crystal's structure and ground state.", "r²SCAN puts the magnetic metals Cr, Fe and Co too low in energy beside many of their compounds, so one that has been made can seem unstable, most of all where that element is among its competing phases.", "r²SCAN can give a metal moments that are too large, or that the real one lacks, and can choose the wrong order."], "values": {"filled_shells": {"Hf 5d": {"electrons_per_atom": 3.1, "centre_eV": -2.41, "lower_mark_eV": -5.6, "upper_mark_eV": -0.6}, "Fe 3d": {"electrons_per_atom": 6.9, "centre_eV": -2.08, "lower_mark_eV": -3.5, "upper_mark_eV": -0.8}, "In 5s": {"electrons_per_atom": 1.1, "centre_eV": -6.15, "lower_mark_eV": -9.0, "upper_mark_eV": -2.3}, "In 5p": {"electrons_per_atom": 2.2, "centre_eV": -3.33, "lower_mark_eV": -7.7, "upper_mark_eV": -0.8}, "Sn 5s": {"electrons_per_atom": 1.3, "centre_eV": -7.89, "lower_mark_eV": -10.3, "upper_mark_eV": -3.0}, "Sn 5p": {"electrons_per_atom": 2.8, "centre_eV": -3.44, "lower_mark_eV": -7.2, "upper_mark_eV": -1.0}}, "states_at_the_fermi_level_per_eV_per_atom": 0.33, "mean_states_per_eV_per_atom_in_ranges_from_the_fermi_level": {"−1.5 to 0 eV": 0.67, "−0.3 to 0 eV": 0.36, "0 to 0.3 eV": 0.36, "0 to 1.5 eV": 0.54}, "shares_at_the_fermi_level_percent": {"Hf 5d": 42, "Fe 3d": 22, "In 5p": 14, "Sn 5p": 11, "Sn 5s": 3, "In 5s": 3, "the rest": 6}, "states_at_the_fermi_level_per_eV_per_atom_of_its_element": {"Hf 5d": 0.38, "Fe 3d": 0.4, "In 5s": 0.032, "In 5p": 0.17, "Sn 5s": 0.054, "Sn 5p": 0.2}}, "structure": {"cell": {"a": 7.393, "b": 3.294, "c": 9.116, "beta": 94.1}, "sites": [["Hf", "2m", 0.2965, 0, 0.5671], ["Hf", "2m", 0.3099, 0, 0.1616], ["Fe", "2n", 0.423, 0.5, 0.3705], ["In", "1b", 0, 0.5, 0], ["In", "2n", 0.3529, 0.5, 0.8654], ["Sn", "2n", 0.0413, 0.5, 0.3322]], "relaxed_in": "r²SCAN", "starting_structure": "a calculated one, made by putting other elements into a structure from the Materials Project or the Crystallography Open Database and relaxing it with the learned potential PET-OMat"}, "ground_state": {"method": "r²SCAN", "program": "our DFT code", "energy_above_hull_meV_per_atom": 55, "magnetic_order": "antiferromagnetic"}, "notes_on_the_results": {"notes": ["Within 1.5 eV of the Fermi level the density of states, per eV and atom and averaged over about 0.1 eV, is highest (1.00) at the upper end of that range. Within 1.5 eV of the Fermi level it is lowest (0.33) at the Fermi level."]}, "run_times": {"this_property": ["Our DFT code, r²SCAN single point with density of states (22 atoms, 132 k-points, 800-point k-mesh for the density of states, spin-polarised): 7.0 min on 16 vCPUs (Intel Xeon)."]}}